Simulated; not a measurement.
{"material": "amorphous Sb₂₄Ge₅Se₅₃.₂Te₁₇.₈", "family": "chalcogenide glasses", "design": {"Ge": 5, "As": 0, "Sb": 24, "Si": 0, "Ga": 0, "chalcogens": {"Se": 75, "Te": 25}}, "nominal_atomic_percent": {"Sb": 24, "Ge": 5, "Se": 53.25, "Te": 17.75}, "method": "Two learned potentials were used, both NEPs fitted to r²SCAN-D3. The second is the first, fitted further with 1,739 structures of Sb with S, Se or Te. The first cooled 16 melts of about 400 atoms from 1400 K at 0.5 K/ps in LAMMPS. The second cooled 16 melts of about 400 atoms from 1400 K at 0.5 K/ps in LAMMPS. The melts were cooled under 0.1 GPa, which was then released. The density and the number density are the first potential's, at 300 K, over the 16 of its glasses that stayed amorphous. The neighbours are the second's, at 300 K, over the 16 of its own that stayed amorphous, and its density is given apart, as that hasn't been compared with measurements. The mean coordination counts an atom's neighbours, which lie within 1.18 times the sum of the covalent radii. The neighbours are counted in the same way. The rest are means over small cells of about 80 atoms, which the second potential quenched faster, at its own density. r²SCAN-D3 in the DFT code relaxed the atoms without spin, with the volume held, and HSE06 was run on the result. A gap lies between a cell's highest filled and lowest empty levels at Γ. The gap without tail states leaves about four orbitals per hundred atoms out of each band. The formation energy is from the elements' crystals, with no correction. The quench is many orders of magnitude faster than any real melt's, and the glass has no hydrogen or pores, so a deposited film may be denser or lighter. This composition may crystallise or unmix when it is really melted. The potentials' structures are approximate, which can leave the gaps a little too narrow, and the second's haven't been compared with measurements.", "check_against_measurements": {"summary": "This method's density was compared with 44 bulk chalcogenide glasses. It was 5% low on average and 12% low at worst, and a change between any two was off by 4.4% (root mean square). Between like glasses of one series it did no better than keeping the volume of an atom constant. The error follows the composition, for a reason that is unchecked. Ge–As–Se glasses with at most 25% Ge and at least 60% Se were 6 to 10% too light and GeS₂ 12%, while selenides with 33 to 40% Ge were within 2%, glasses with Ga within about 3%, and tellurides 0 to 5% too light. The number density is the same quantity over the known mean mass, so it has the same errors. No deposited film was compared, and nor was any gap, formation energy or coordination number.", "properties": {"density": {"bar": "met", "least_change_taken_as_resolved": "13%"}, "number density": {"bar": "met", "least_change_taken_as_resolved": "13%"}}}, "density_g_per_cm3": {"mean": 5.098, "standard_error": 0.006}, "atoms_per_nm3": {"mean": 31.471, "standard_error": 0.034}, "mean_coordination": {"mean": 2.495, "standard_error": 0.01}, "formation_energy_ev_per_atom": {"mean": -0.107, "standard_error": 0.004}, "r2scan_gap_ev": null, "r2scan_gap_without_tail_states_ev": {"mean": 1.334, "standard_error": 0.025}, "hse06_gap_ev": null, "hse06_gap_without_tail_states_ev": {"mean": 1.744, "standard_error": 0.029}, "each_glass_density_g_per_cm3": [5.118, 5.125, 5.106, 5.105, 5.109, 5.087, 5.09, 5.073, 5.117, 5.103, 5.072, 5.071, 5.061, 5.08, 5.121, 5.133], "neighbours": {"Ge": {"Ge": {"number": 0.006, "distance_angstrom": 2.788}, "Sb": {"number": 0.003, "distance_angstrom": 2.717}, "Se": {"number": 3.797, "distance_angstrom": 2.397}, "Te": {"number": 0.197, "distance_angstrom": 2.631}}, "Sb": {"Ge": {"number": 0.001, "distance_angstrom": 2.717}, "Sb": {"number": 0.001, "distance_angstrom": 3.088}, "Se": {"number": 3.113, "distance_angstrom": 2.686}, "Te": {"number": 0.189, "distance_angstrom": 2.994}}, "Se": {"Ge": {"number": 0.357, "distance_angstrom": 2.397}, "Sb": {"number": 1.403, "distance_angstrom": 2.686}, "Se": {"number": 0.073, "distance_angstrom": 2.363}, "Te": {"number": 0.275, "distance_angstrom": 2.576}}, "Te": {"Ge": {"number": 0.055, "distance_angstrom": 2.631}, "Sb": {"number": 0.256, "distance_angstrom": 2.994}, "Se": {"number": 0.824, "distance_angstrom": 2.576}, "Te": {"number": 1.004, "distance_angstrom": 2.81}}}, "small_cells": {"asked": 6, "relaxed": 6, "with_hse06": 6, "whose_relaxation_ended_early": 0, "with_crystalline_order": 0}, "second_potentials_density_g_per_cm3": {"mean": 5.096, "standard_error": 0.009}, "notes_on_the_results": {"why_null": "Values of r2scan_gap_ev and hse06_gap_ev that aren't known to be sound are left out."}, "run_times": ["the first learned potential's quench at 0.5 K/ps in LAMMPS, 4 melts to a run, 4 runs (400 atoms): 4,188 to 5,631 s each on 4 vCPUs (AMD EPYC, Intel Xeon).", "the second learned potential's quench at 0.5 K/ps in LAMMPS, 16 melts to a run: 6,504 s on 16 vCPUs (AMD EPYC).", "the second learned potential's quench of small cells in LAMMPS, 6 cells to a run: 136 s on 8 vCPUs (Intel Xeon).", "r²SCAN-D3 relaxation of the atoms in the DFT code, 6 cells to a run: 602 s on 16 vCPUs (AMD EPYC).", "HSE06 single point, 6 cells to a run: 459 s on 16 vCPUs (Intel Xeon).", "r²SCAN-D3 single point, 6 cells to a run: 66 s on 16 vCPUs (Intel Xeon)."]}